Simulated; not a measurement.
{"formula": "InF3", "space_group": "R-3c", "property": "relaxed structure and ground state", "method": {"name": "rVV10", "program": "VASP 6.6.1", "in_general": "The crystal is relaxed with density functional theory in VASP, a plane-wave PAW code, using rVV10, a nonlocal van der Waals functional, with spin. DFT starts from a learned potential's guess (PET-MAD or PET-OMat) where that lies near the starting structure, and from the starting structure too where the guess goes far. A few collinear magnetic orders are tried wherever a moment survives, and the relaxation keeps the starting symmetry unless such an order lowers it. All this is at 0 K, for perfectly ordered crystals, without zero-point energy, spin–orbit coupling or a Hubbard U. VASP gives the energies, forces and stresses, and our own optimiser moves the atoms and the cell, with the stress corrected for the finite cutoff."}, "values": {"volume_Å3_per_atom": 14.6, "density_g_per_cm3": 4.88, "formation_energy_eV_per_atom": -2.592, "band_gap_eV": 3.83, "least_direct_gap_eV": 3.85, "magnetic_order": "none"}, "structure": {"cell": {"a": 5.215, "c": 14.876}, "sites": [["In", "6b", 0, 0, 0], ["F", "18e", 0.3456, 0, 0.25]], "relaxed_in": "rVV10", "starting_structure": "a measured one from the Crystallography Open Database", "before_relaxation": {"space_group": "R-3c", "cell": {"a": 5.41, "c": 14.377}, "sites": [["In", "6b", 0, 0, 0], ["F", "18e", 0.3916, 0, 0.25]]}}, "measured": ["Measured at an unlisted temperature: a = 5.410 Å and c = 14.377 Å (Hoppe and Kissel, Journal of Fluorine Chemistry 24, 327, 1984; COD 1535574). The relaxed volume is 3.9% smaller. In the measured cell, the relaxed fractional coordinates put every atom within 0.25 Å of its measured place."], "notes_on_the_results": {"notes": ["Relaxed InF₃: space group R-3c, 8 atoms in the primitive cell, 14.60 Å³ per atom, 4.88 g/cm³", "Neighbours: In has 6 F at 2.11 Å [InF₆ octahedron]. F has 2 In at 2.11 Å (135° apart). The shortest In–In distance is 3.90 Å.", "DFT ends in this structure both from the starting structure and from a learned potential's guess.", "Formation energy: −2.592 eV per atom, from fcc In (space group Fm-3m, not its usual form) and F₂ molecules.", "Magnetism: no moments survive from a start with parallel spins.", "Band gap (rVV10): 3.83 eV, indirect, from the zone-boundary point k = (0, 0.5, 1) to Γ. The least direct gap is 3.85 eV, at Γ. Here k is in the reciprocal axes of the conventional cell."]}, "run_times": {"this_calculation": ["VASP, rVV10 single point, 3 runs (8 atoms): from 23 s to 33 s (both of those: 50 k-points, spin-polarised, light settings) on 16 vCPUs (AMD EPYC), summing to 87 s.", "The learned potential PET-OMat, finite-difference Hessian to precondition DFT's relaxation, 2 runs (8 atoms): 11 s each on 4 vCPUs (AMD EPYC).", "VASP, rVV10 relaxation, 2 runs (8 atoms): 75 s (50 k-points, 4 steps) and 98 s (3×3×3 k-mesh, 6 steps) on 16 vCPUs (AMD EPYC).", "VASP, rVV10 single point with band energies (8 atoms, 108 k-points, bands at 98 k-points): 81 s on 16 vCPUs (AMD EPYC).", "Together these used 92 vCPU-minutes."]}}